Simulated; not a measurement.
{"step": "Ru(cod)(CO)3* → Ru(cyclo[CCH2CH2CHCHCH2CH2CH])(CO)3* + H*", "covered_by": "O*, 12 in the cell, or 7.5 a nm²", "abbreviations": {"cod": "1,5-cyclooctadiene, C8H12"}, "face": "Ru(0001)", "about": "Part of a network of reactions for the thermal atomic layer deposition of Ru on itself. The slab was cut from the crystal at rev-vdW-DF2's lattice (a = 2.711, c = 4.276 Å), and is 6.4 Å thick, with its lowest 50% of atoms held. In rev-vdW-DF2's tests of this slab with Cl, CO and an adatom, a finer k-mesh than the energies' moved an energy of adsorption by up to 0.01 eV (0.5%), a wider cell (where the site was the same) by 0.01 eV (0.6%), and more held layers by 0.07 eV (3.3%), where the percentages are of those energies' mean size.", "method": "Plane-wave PAW DFT in our DFT code. rev-vdW-DF2 made the structures and vibrations, from starts that learned potentials proposed, and r²SCAN+rVV10, optB88-vdW and RPBE are single points on those structures. optB88-vdW is close kin to rev-vdW-DF2, so their agreement shows little. RPBE has no dispersion, so it binds large fragments too weakly, to the slab and to each other. A star marks what is adsorbed. Energies are electronic, with no zero-point energy unless they say so. PET-MAD ran with D3 dispersion. The slab is Ru100, with its lowest 50 atoms held, in a cell of 1.59 nm² by 25 Å, with a dipole correction. Its k-mesh is 2×2 shifted for structures and 3×3 shifted for energies, which are extrapolated from a Gaussian smearing of 0.2 eV. Each energy had a search for lower electronic states. rev-vdW-DF2's also tested for a magnet, and the other methods have spin only where it found one. In a bond or a structure the slab's atoms are marked (s) and the layer's (l), and z is from the slab's highest atom under the layer alone. Atoms count as bonded within 1.22 times the sum of their covalent radii plus 0.1 Å, and hollows of different stacking aren't told apart. Wavenumbers are with the slab held still, so by the reduced mass the stretch of a bond to one of its atoms is too low, by up to about half where that atom is much the lighter. The layer is held still too, so the stretch of a heavy atom's bond to one of its light atoms can be several times too low. The layer's copies are spectators, and whatever the equation names is added to them. Every structure has that same count, which stay whole on the slab but are arranged anew, and its energy is taken against the layer alone, as its own search arranged it, which needn't be the lowest way. What is added can squeeze the spectators into the rest of a small cell, which can cost more than on a wide face at this coverage. Only a metal atom that is added, bare or in a complex, may bond to spectators, and not if one of its ligands is their like. Any other bond to one counts as another species, and so as another step. Whether such a layer would form, or last at a process's temperature, isn't tested here. Each reactant and product is at its lowest found, in a cell of its own with the whole layer. But Ru(cod)(CO)3* was sought by landing the free molecule, so a lower form may lie behind a barrier. A path may pass through such a form, and the values still count from the given one.", "the_layer_alone_in_rev-vdW-DF2": {"copies_by_their_bonds": {"O to 3 Ru": 12}}, "search": "The learned potential PET-MAD began 18 scans and 40 guesses with the bonds half made, tried tops in 64 further arrangements of the spectators, and refined the lowest. Another search began from a low pose of Ru(cod)(CO)3* that DFT had relaxed. DFT tried only the lowest few paths, and a lower one may exist. Moves between sites, of the spectators too, are taken to be faster than the step.", "known_errors": ["Against 15 barriers of small molecules on Ru, Rh, Ir and NiAl, derived from measurements (three are those of functionals that match molecular beams, one of them RPBE), the mean absolute error was 0.41 eV (46% of the mean size) in rev-vdW-DF2, 0.50 (55%) in r²SCAN+rVV10, 0.35 (39%) in optB88-vdW and 0.16 (18%) in RPBE. On average rev-vdW-DF2 put the 7 from the gas 0.56 eV (77%) too low, the 5 splittings on the surface 0.29 eV (31%) too low and the 3 recombinations 0.28 eV (22%) too high. In rev-vdW-DF2, 29 differences between them of over 0.2 eV (0.87 on average) were 58% off, and 86% had the right sign. So rev-vdW-DF2 missed our pass mark (0.2 eV and 25%, with differences under 50% off and 85% right in sign). RPBE met it. Trends between faces are barely tested. No measured case had a halogen, a precursor or a large ligand, or was on Mo or a silicide.", "In all 26 whole reactions that were checked against tabulated enthalpies (of metal halides, carbonyls and RuO₄), all four methods put the way from the gaseous precursor to the film too far uphill, by a mean 1.6 to 1.9 eV a molecule (47% to 57% of the mean size). Their spread doesn't show this error, and how it's shared among the steps is unknown.", "That check is of clean faces. Among spectators only two values were checked, water's binding among O on Ru and CO's barrier to burning among O on Rh (with 0.44 of a layer, against the measured 0.5), and the mean absolute error was 0.18 eV (20% of the mean size) in rev-vdW-DF2, 0.33 (37%) in r²SCAN+rVV10, 0.18 (21%) in optB88-vdW and 0.27 (30%) in RPBE. These are too few for a pass.", "A lower arrangement may exist. A fragment that is no step's reactant has seldom had such a start.", "Of 161 random states and tops on covered faces, a search twice as long from another seed found one lower by over 0.1 eV for 29 (18%), by 1.12 eV at most, and only a higher one for 25. It found one for 1 of the 2 that had none.", "In 14 random cases with no spin in the narrower cells, VASP's r²SCAN+rVV10 gave the saddles' heights over their two ends within 0.008 eV of this program's on average (1.0% of their mean size), and 0.04 eV at worst."], "outcome": "The top is a saddle that was converged on DFT's forces, with a negative curvature along its mode. DFT relaxations from its two sides gave the structures before and after it. Those could stop at 0.05 eV/Å, so either may be a shelf and no true minimum.", "top_above_the_reactants_eV": {"covered": {"rev-vdW-DF2": 0.67, "r²SCAN+rVV10": 0.66, "optB88-vdW": 0.83, "RPBE": 1.03, "range": "0.37 eV, 46% of their mean size (0.17 eV without RPBE)"}, "clean": {"rev-vdW-DF2": 0.36, "r²SCAN+rVV10": 0.35, "optB88-vdW": 0.51, "RPBE": 0.68}}, "top_above_the_free_molecule_eV": {"covered": {"rev-vdW-DF2": -2.29, "r²SCAN+rVV10": -2.91, "optB88-vdW": -1.99, "RPBE": 0.91, "range": "3.82 eV, 189% of their mean size (0.92 eV without RPBE)", "signs": "differ, but only by RPBE's"}, "clean": {"rev-vdW-DF2": -3.75, "r²SCAN+rVV10": -4.44, "optB88-vdW": -3.43, "RPBE": -0.66}}, "rise_of_the_top_from_the_clean_face_eV": {"rev-vdW-DF2": 1.46, "r²SCAN+rVV10": 1.53, "optB88-vdW": 1.44, "RPBE": 1.57, "range": "0.13 eV, 9% of their mean size (0.09 eV without RPBE)", "signs": "agree"}, "entrance": "PET-MAD pressed the molecule through the layer onto the slab and lifted it off in several ways, and DFT relaxed only the highest point of the lowest one or two, with the height of its centre held and springs that keep its bonds from stretching far, which can raise it. A point whose layer then moved by over 0.8 Å is passed over, so the easiest way in may be lower. It lay 2.2 Å from the slab, and at -0.76 eV against the free molecule in rev-vdW-DF2. So no clear barrier over the gas was seen, but the potential may hide one further in. In rev-vdW-DF2 it takes 1.4 eV/Å to hold it there, so it's on a steep slope, and the top lies elsewhere. The layer moved by up to 0.4 Å in that relaxation, so a point further in may lie higher.", "rates": {"about": "By transition-state theory, at kT/h over the highest in free energy of the top and the two sides, with no tunnelling, diffusion or count of equivalent paths. Where two fragments meet, a constant is per site, and is to be multiplied by both coverages. The adsorbate's atoms vibrate harmonically on a rigid slab, with imaginary modes and those under 50 cm⁻¹ raised to that, which understates the entropy of what is loosely bound. They leave out the layer's own vibrations and the entropy of its arrangements. The products apart have no energy here, so no rise to them is counted.", "°C": [200, 300, 400], "forward": {"rev-vdW-DF2_zero_point_change_to_the_top_eV": -0.18, "rev-vdW-DF2_prefactor_over_the_top_at_300_°C_per_s": "1.8e+12", "log10_rate_constant_per_s": {"rev-vdW-DF2": [7.0, 8.0, 8.7], "r²SCAN+rVV10": [7.1, 8.0, 8.7], "optB88-vdW": [5.3, 6.5, 7.5], "RPBE": [3.1, 4.7, 5.9], "range": [4.0, 3.3, 2.8], "range_without_RPBE": [1.8, 1.5, 1.2]}}, "from_the_gas": {"about": "Of an ideal gas that is trapped at every collision, and then either leaves or takes this step, on 15 sites a nm². It assumes a free way to where the path begins, which may be a ready hole in the layer, so the real chance may be orders of magnitude lower.", "collisions_per_site_and_s_at_10_Pa": [4700.0, 4300.0, 4000.0], "log10_chance_per_collision_if_the_way_in_is_free": {"rev-vdW-DF2": [0.0, 0.0, 0.0], "r²SCAN+rVV10": [0.0, 0.0, 0.0], "optB88-vdW": [0.0, 0.0, 0.0], "RPBE": [-17.0, -15.5, -14.4], "range": [17.0, 15.5, 14.4], "range_without_RPBE": [0.0, 0.0, 0.0]}}}, "in_rev-vdW-DF2": {"apart": {"Ru(cod)(CO)3*": "Ru to 2 Ru; C to 3 Ru; C to 2 Ru (×2); O to 1 Ru"}, "along_the_path": {"before": {"eV_against_the_top_on_the_structures_mesh": -0.67, "parting_C12–H13_Å": 1.1, "bonded": "Ru to 2 Ru; C to 3 Ru; C to 2 Ru (×2); O to 1 Ru"}, "top": {"eV_against_the_top_on_the_structures_mesh": 0.0, "parting_C12–H13_Å": 1.61, "bonded": "Ru to 3 Ru; C to 1 Ru; H to 2 Ru; C to 3 Ru; C to 2 Ru (×2); O to 1 Ru"}, "after": {"eV_against_the_top_on_the_structures_mesh": -0.22, "parting_C12–H13_Å": 2.16, "bonded": "Ru to 3 Ru; C to 1 Ru; H to 3 Ru; C to 3 Ru (×2); O to 1 Ru; C to 2 Ru"}}, "at_the_top": {"bonds_to_the_slab_Å": {"Ru1–Ru(s)": [2.77, 2.93, 2.96], "C12–Ru(s)": [2.23], "H13–Ru(s)": [1.8, 1.81], "C22–Ru(s)": [2.06, 2.06, 2.08], "C24–Ru(s)": [2.07, 2.32], "O25–Ru(s)": [2.18], "C26–Ru(s)": [1.99, 2.02]}, "own_bonds_Å": {"Ru1–C2": 2.21, "Ru1–C4": 2.21, "C2–C4": 1.41, "C4–C6": 1.52, "C6–C9": 1.55, "Ru1–C12": 2.13, "C9–C12": 1.52, "Ru1–C14": 2.17, "C12–C14": 1.41, "C14–C16": 1.52, "C2–C19": 1.51, "C16–C19": 1.54, "Ru1–O23": 2.2, "C22–O23": 1.25, "Ru1–C24": 1.97, "C24–O25": 1.24, "C26–O27": 1.21}, "bader_charge_e": -0.84, "bader_charges_e": {"Ru1": 0.8, "C2": -0.1, "C4": -0.08, "C6": 0.05, "C9": 0.05, "C12": -0.25, "C14": -0.09, "C16": 0.05, "C19": 0.06, "C22": 0.47, "O23": -1.06, "C24": 0.55, "O25": -1.07, "C26": 0.6, "O27": -1.09}, "work_function_eV": {"the_layer_alone": 6.06, "with_it": 5.08}, "wavenumbers_cm-1": "512i 67 71 96 121 128 136 152 182 202 220 229 238 259 297 309 320 338 354 356 378 381 394 407 434 438 453 457 475 488 518 560 589 667 683 745 785 795 806 853 865 869 890 970 979 983 1000 1048 1070 1149 1167 1183 1209 1220 1246 1265 1282 1282 1311 1324 1361 1395 1424 1428 1435 1436 1459 1474 1502 1617 2914 2931 2946 2957 2966 2992 2999 3011 3017 3041 3055", "to_the_nearest_spectators_Å": ["H15–O(l) 2.41", "H11–O(l) 2.46", "C22–O(l) 2.72"], "structure_Å": "Ru1 0.00 0.00 2.40; C2 0.21 -0.03 4.60; H3 1.02 0.67 4.81; C4 -1.04 0.51 4.28; H5 -1.11 1.60 4.27; C6 -2.37 -0.22 4.44; H7 -3.15 0.53 4.63; H8 -2.33 -0.86 5.33; C9 -2.80 -1.05 3.20; H10 -3.28 -2.00 3.51; H11 -3.55 -0.50 2.63; C12 -1.61 -1.39 2.31; H13 -2.51 -2.11 1.18; C14 -0.49 -2.07 2.83; H15 0.16 -2.63 2.15; C16 -0.37 -2.49 4.29; H17 -1.36 -2.63 4.72; H18 0.14 -3.46 4.32; C19 0.45 -1.45 5.08; H20 0.22 -1.52 6.16; H21 1.52 -1.67 4.97; C22 1.15 2.10 1.31; O23 1.12 1.89 2.54; C24 -1.46 1.07 1.64; O25 -2.55 1.54 1.99; C26 2.43 -1.01 1.46; O27 2.26 -0.86 2.65; Ru(s) -1.55 -1.04 0.10; Ru(s) 1.13 -1.04 -0.09; Ru(s) -0.24 1.34 -0.01; Ru(s) -2.98 -3.30 -0.10; Ru(s) 2.51 1.41 -0.08; Ru(s) 1.12 3.70 -0.01; Ru(s) -2.90 1.37 -0.15; Ru(s) 3.81 -1.01 0.01; O(l) -0.18 -4.80 1.16; O(l) -5.49 -0.15 1.15; O(l) 3.86 2.14 1.22"}}, "notes_on_the_results": {"doubts": ["Ru(cod)(CO)3* has a ligand that touches its Ru only by another atom than the usual C, which is 2.66 Å away.", "Ru(cod)(CO)3* has a ligand that touches its Ru only by another atom than the usual C, which is 2.79 Å away.", "Ru(cod)(CO)3* on the clean face has a ligand that touches its Ru only by another atom than the usual C, which is 2.65 Å away.", "Ru(cod)(CO)3* on the clean face has a ligand that touches its Ru only by another atom than the usual C, which is 2.76 Å away."]}, "run_times": ["a search for a fragment's layers with the learned potential PET-MAD (137 atoms): 3,325 s on 16 vCPUs (AMD EPYC).", "anneals by molecular dynamics, and relaxations with a learned potential, and not DFT (112 atoms): 113 s on one shared H100.", "relaxations with a learned potential, and not DFT (112 atoms): 1 s on one shared H100.", "rev-vdW-DF2 relaxation of a slab in our DFT code, 4 runs (112 atoms): 83 to 99 s each on 16 vCPUs (AMD EPYC).", "rev-vdW-DF2 single point on a slab in our DFT code, with a search for lower electronic states, 4 runs (112 to 139 atoms): 46 to 1,491 s each on 16 vCPUs (AMD EPYC, Intel Xeon).", "a search for a fragment's poses with the learned potential PET-MAD (127 atoms): 1,693 s on 16 vCPUs (Intel Xeon).", "a search for a step's saddles with the learned potential PET-MAD, 3 runs (127 to 139 atoms): 1,276 to 1,979 s each on 16 vCPUs (AMD EPYC, Intel Xeon).", "a search for a fragment's poses among spectators with the learned potential PET-MAD (139 atoms): 1,129 s on 16 vCPUs (AMD EPYC).", "rev-vdW-DF2 search for a saddle and its ends in our DFT code, with the learned potential PET-MAD choosing the steps, 2 runs (139 atoms): 2,295 to 7,522 s each on 16 vCPUs (Intel Xeon).", "r²SCAN+rVV10 single point on a slab in our DFT code, with a search for lower electronic states, 2 runs (112 to 139 atoms): 363 to 379 s each on 16 vCPUs (AMD EPYC).", "optB88-vdW single point on a slab in our DFT code, with a search for lower electronic states, 2 runs (112 to 139 atoms): 110 to 133 s each on 16 vCPUs (AMD EPYC).", "RPBE single point on a slab in our DFT code, with a search for lower electronic states, 2 runs (112 to 139 atoms): 75 to 80 s each on 16 vCPUs (AMD EPYC).", "rev-vdW-DF2 force constants of an adsorbate by finite differences in our DFT code, 5 runs (139 atoms): 1,567 to 3,633 s each on 16 vCPUs (AMD EPYC, Intel Xeon)."]}